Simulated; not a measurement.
{"formula": "Ba2YCu3O7", "space_group": "Pmmm", "property": "altermagnetism and spin splitting", "method": {"name": "r²SCAN", "program": "dft", "known_error": "Its classing of a given order agreed with a second analysis for all 137 antiferromagnets in our tests, so it is as sure as the calculated order and structure."}, "notes": ["These values belong to the calculated collinear order, which may well not be the real one, and another order would have others.", "The remaining notes are on the crystal's structure and ground state.", "Without a U, r²SCAN can turn an insulating oxide or halide with moments into a metal.", "r²SCAN can give a metal moments that are too large, or that the real one lacks, and can choose the wrong order."], "values": {"is_altermagnet": false, "largest_spin_moment_within_a_sphere_μB": 0.4}, "structure": {"cell": {"a": 3.819, "b": 3.868, "c": 11.639}, "sites": [["Ba", "2q", 0, 0, 0.318], ["Y", "1a", 0, 0, 0], ["Cu", "1h", 0.5, 0.5, 0.5], ["Cu", "2t", 0.5, 0.5, 0.1455], ["O", "1d", 0.5, 0, 0.5], ["O", "2r", 0, 0.5, 0.1221], ["O", "2s", 0.5, 0, 0.1224], ["O", "2t", 0.5, 0.5, 0.3411]], "relaxed_in": "r²SCAN", "starting_structure": "a measured one from the Crystallography Open Database"}, "ground_state": {"method": "r²SCAN", "program": "dft", "energy_above_hull_meV_per_atom": 9, "magnetic_order": "antiferromagnetic"}, "notes_on_the_results": {"notes": ["In the calculated order, spins are opposed in all of the Cu2–Cu2 pairs at 3.39 Å and in all at 3.82 Å. An element's sites are numbered as they come in the structure. The real crystal's pattern can be another.", "It isn't an altermagnet, since a translation takes one spin's atoms to the other's, which makes the two spins' bands the same at every k-point. None of the orders that were searched is one."]}}